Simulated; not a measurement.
{"series": "Reduction of Cu(III) with n × peroxide, at a net charge of +3 − n, to Cu(II), with no proton", "what_changes": "the number of ligands, n", "about": "These values are gathered from the members' own records, and the series may have further members that aren't given here. A pair of members is compared in the methods that have both. The methods disagree on it if two put it in opposite orders, each by more than any stated margin, and it's otherwise too close to tell if one is within that margin. Signs are counted likewise. A percentage is null where the mean size is within the margin. Agreement between methods doesn't show that they're right.", "quantities": [{"quantity": "standard potential against the hydrogen electrode, in V, with no outer waters", "methods_and_checks": ["Single points in def2-TZVPD and SMD water, with any CCSD(T) in a local approximation (DLPNO) and near its basis limit, on B3LYP-D4's structures and vibrations of the lowest forms that a learned potential proposed, at 25 °C. Each species' form was chosen by ωB97M-V, allowing for outer waters, and so needn't be its lowest without them, or in another method. Against 76 potentials that were measured, or follow from measured constants, ωB97M-V's values with no outer waters were 0.47 V off on average (83% of their mean size), with a mean error of +0.43. The other methods' average misses were: PBE0-D3(BJ) 0.36, r²SCAN-D4 0.27, LC-ωPBE-D3(BJ) 0.44, CCSD(T) 0.29 (on 12). Between like-charged cases that differ only in the ion or the ligand, the 104 changes were off by 29% of their measured mean size, and 99% of the 83 of 0.2 V or more had the right sign. Within one oxidation state, the 46 changes were off by 18% of their measured mean size, and 100% of the 35 of 0.2 V or more had the right sign. The check of ωB97M-V, whose marks were 0.3 V, 50% and 85%, was missed."], "members": [{"member": "n = 1", "note": "[Cu(HO₂)(H₂O)₅]²⁺ + e⁻ ⇌ [Cu(HO₂)(H₂O)₄]⁺ + H₂O. For [Cu(HO₂)(H₂O)₅]²⁺: Its HO₂ has a spin population of 1.0 in ωB97M-V, and so is largely a radical. The centre's oxidation state is only formal. Its record lists a doubt.", "ωB97M-V": 1.53, "PBE0-D3(BJ)": 1.35, "r²SCAN-D4": 1.52, "LC-ωPBE-D3(BJ)": 1.36}, {"member": "n = 2", "note": "[Cu(H₂O₂)(O₂)(H₂O)₄]⁺ + e⁻ ⇌ [Cu(HO₂)₂(H₂O)₃] + H₂O. For [Cu(H₂O₂)(O₂)(H₂O)₄]⁺: Its O₂ has a spin population of 1.2 in ωB97M-V, and so is largely a radical. The centre's oxidation state is only formal. Its record lists a doubt.", "ωB97M-V": 0.71, "PBE0-D3(BJ)": 0.44, "r²SCAN-D4": 0.35, "LC-ωPBE-D3(BJ)": 0.48}, {"member": "n = 3", "note": "[Cu(HO₂)(H₂O₂)(O₂)(H₂O)] + e⁻ ⇌ [Cu(HO₂)₃(H₂O)]⁻. For [Cu(HO₂)(H₂O₂)(O₂)(H₂O)]: Its O₂ has a spin population of 1.2 in ωB97M-V, and so is largely a radical. The centre's oxidation state is only formal. Its record lists a doubt.", "ωB97M-V": 0.64, "PBE0-D3(BJ)": 0.33, "r²SCAN-D4": 0.27, "LC-ωPBE-D3(BJ)": 0.37}], "agreement": {"margin": 0.05, "all methods": {"on_each_member's_sign": {"agree": 3, "disagree": 0}, "on_each_pair's_order": {"agree": 3, "disagree": 0}}, "PBE0-D3(BJ) against ωB97M-V": {"on_each_member's_sign": {"agree": 3, "disagree": 0}, "on_each_pair's_order": {"agree": 3, "disagree": 0}, "mean_difference": -0.253, "mean_absolute_difference_as_percent_of_the_mean_size": 26.4, "mean_absolute_difference_in_changes_between_members_as_percent_of_their_mean_size": 14.6}, "r²SCAN-D4 against ωB97M-V": {"on_each_member's_sign": {"agree": 3, "disagree": 0}, "on_each_pair's_order": {"agree": 3, "disagree": 0}, "mean_difference": -0.247, "mean_absolute_difference_as_percent_of_the_mean_size": 25.7, "mean_absolute_difference_in_changes_between_members_as_percent_of_their_mean_size": 40.4}, "LC-ωPBE-D3(BJ) against ωB97M-V": {"on_each_member's_sign": {"agree": 3, "disagree": 0}, "on_each_pair's_order": {"agree": 3, "disagree": 0}, "mean_difference": -0.223, "mean_absolute_difference_as_percent_of_the_mean_size": 23.3, "mean_absolute_difference_in_changes_between_members_as_percent_of_their_mean_size": 11.2}}}]}